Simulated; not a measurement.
{"reaction": "SnCl2(NH2)2 → SnCl2(NH2) + NH2", "what": "Loss of NH2 from diamidodichlorotin as a radical, in the gas", "ligands": {"NH2": "amido"}, "about": "Each species is calculated as one uncharged molecule in vacuum, in its lowest form found, whatever its form in a real solid, liquid or vapour. Molecules are chosen to fill series, and some have never been made.", "series": ["Loss of NH2 from MCl2(NH2)2 as a radical, in the gas", "Loss of X from SnCl2X2 as a radical, in the gas", "Loss of NH2 from Sn(NH2)2Z2 as a radical, in the gas", "Loss of NH2 from Sn(NH2)ₙCl₄₋ₙ as a radical, in the gas"], "method": {"program": "The DFT code, in Gaussian basis sets, with all electrons and scalar relativity (X2C).", "structures": "Shapes, conformers and spins were searched with the learned potential OrbMol-v2. The lowest few of each spin were then relaxed in PBE0-D3(BJ), which also gave the harmonic vibrations. That used x2c-TZVPPall on C and H, and the energies' basis on other atoms.", "energies": "Single points on those structures, each with a search for lower electronic states, in x2c-TZVPPall (quadruple zeta from K on) with added diffuse functions, and with no counterpoise correction. Open shells are unrestricted, and so is a singlet where that lowers it. Each species has the spin that is lowest in ωB97M-V, which is the main method. ωB97M(2) is a double hybrid.", "CCSD(T)": "On restricted Hartree–Fock orbitals, in x2c-TZVPPall, plus MP2's change on going to x2c-QZVPPall with added diffuse functions. Hf to Hg instead have cc-pwCVTZ-PP and cc-pwCVQZ-PP, with core potentials. The valence is correlated, with any shells just under it, and the rest is frozen. It isn't extrapolated to a complete basis.", "thermal_terms": "An ideal gas at 1 bar, of rigid rotors with PBE0-D3(BJ)'s unscaled harmonic vibrations. The entropy of modes under about 100 cm⁻¹ is damped by Grimme's formula. Only one conformer counts, so entropies and free energies of floppy molecules are rough. All the methods share these terms, and the spin–orbit shift.", "charges_and_bond_orders": "Intrinsic charges and spin populations come from the DFT code's own form of intrinsic atomic orbitals, and bond orders are Wiberg–Mayer indices in similar orbitals.", "spin_orbit_coupling": "Its shift is that of self-consistent two-component PBE0, in a triple-zeta basis with spin–orbit core potentials on heavy atoms. A light degenerate radical has its first-order lowering instead, and a free F, Cl or Br atom has its hydride's shift plus that lowering (an atom's from the DFT code's built-in PBE atom)."}, "check_against_measurements": "This reaction counts as unchecked, as the check had too few cases like it. On 36 measured main-group bond enthalpies (nearly all to H, halogens or alkyls, and none of them to Ga or In), ωB97M-V is off by a mean of 10 kJ/mol (3.1%), and passes the marks that were set beforehand.", "check_of_the_search": "Of 139 random reactions that were searched again, with 2.5 times the effort and other random starts, 0 of 263 species and 2 of 32 saddles came out over 4 kJ/mol lower. The largest fall in a barrier was 41 kJ/mol (13%). The reaction enthalpies moved by a mean of 0.1 kJ/mol (0.04%). That leaves out 1 whose repeat hadn't ended.", "products_less_reactants": {"enthalpy_at_298_K_kJ_per_mol": {"ωB97M-V": 300.8, "PBE0-D3(BJ)": 285.9, "r²SCAN-D4": 271.7, "ωB97M(2)": 309.4, "CCSD(T)": 303.7}, "agreement": "The 5 values agree on its sign. They span 38 kJ/mol, or 13% of ωB97M-V's.", "its_parts_kJ_per_mol": {"ωB97M-V electronic energy": 315.5, "spin–orbit shift": -0.2, "PBE0-D3(BJ) zero-point energy": -18.7, "heating to 298 K": 4.2}, "PBE0-D3(BJ)_entropy_at_298_K_J_per_mol_K": 161, "ωB97M-V_Gibbs_energy_at_1_bar_kJ_per_mol": {"298 K": 253, "500 K": 220, "700 K": 188}, "D3(BJ)_dispersion's_part_of_PBE0's_value_kJ_per_mol": 6.1}, "the_broken_bond_in_PBE0-D3(BJ)": {"ligand": "NH2", "distances_Å": {"Sn–N": 1.999}, "bond_order": 0.87, "relaxed_force_constant_N_per_m": 286, "ligand's_intrinsic_charge_e": -0.33, "ligand's_Bader_charge_e": -0.47, "electronic_energy_to_part_the_unrelaxed_fragments_kJ_per_mol": 319, "their_relaxation_afterwards_kJ_per_mol": {"the rest": -18, "the ligand": -2}}, "ceilings_on_the_rate": {"method": "A rough ceiling, as no path was searched: the equilibrium constant, times the rate at which the two products would rejoin if every collision of hard spheres 5 Å across did so, and at most kT/h. A barrier to rejoining, a change of spin or the need to line up makes the real rate lower, perhaps by powers of ten. It's the forward rate alone, in the high-pressure limit, so a small molecule at a reactor's pressure can be far slower, and a surface far faster. The rates aren't checked against measurements, and an error of 10 kJ/mol changes one 8-fold at 300 °C. The methods share their entropies, whose error can be tenfold too, and isn't in the spread.", "200 °C": {"log10_of_the_rate_per_s": {"ωB97M-V": -14.8, "PBE0-D3(BJ)": -13.1, "r²SCAN-D4": -11.6, "ωB97M(2)": -15.7, "CCSD(T)": -15.1}, "spread_across_methods_in_powers_of_ten": 4.2, "in_ωB97M-V": {"set_by": "the products' parting", "ΔH_kJ_per_mol": 300, "log10_of_the_prefactor_of_exp(−ΔH/RT)_per_s": 18.4}}, "300 °C": {"log10_of_the_rate_per_s": {"ωB97M-V": -9.0, "PBE0-D3(BJ)": -7.7, "r²SCAN-D4": -6.4, "ωB97M(2)": -9.8, "CCSD(T)": -9.3}, "spread_across_methods_in_powers_of_ten": 3.4, "in_ωB97M-V": {"set_by": "the products' parting", "ΔH_kJ_per_mol": 299, "log10_of_the_prefactor_of_exp(−ΔH/RT)_per_s": 18.3}}, "400 °C": {"log10_of_the_rate_per_s": {"ωB97M-V": -5.0, "PBE0-D3(BJ)": -3.8, "r²SCAN-D4": -2.7, "ωB97M(2)": -5.7, "CCSD(T)": -5.2}, "spread_across_methods_in_powers_of_ten": 2.9, "in_ωB97M-V": {"set_by": "the products' parting", "ΔH_kJ_per_mol": 298, "log10_of_the_prefactor_of_exp(−ΔH/RT)_per_s": 18.1}}}, "species": [{"species": "SnCl2(NH2)2", "name": "diamidodichlorotin", "formula": "H4Cl2N2Sn", "spin": "singlet", "starts_relaxed": {"by the learned potential": 32, "by DFT, until clearly higher": 2}, "in_PBE0-D3(BJ)": {"bonds_to_the_centre": [{"ligand": "Cl", "count": 2, "distances_Å": {"Sn–Cl": 2.324}, "bond_order": 0.79, "relaxed_force_constant_N_per_m": 219, "ligand's_intrinsic_charge_e": -0.39}, {"ligand": "NH2", "count": 2, "distances_Å": {"Sn–N": 1.999}, "bond_order": 0.87, "relaxed_force_constant_N_per_m": 286, "ligand's_intrinsic_charge_e": -0.33}], "angles_degrees": {"Cl–Sn–Cl": [107], "Cl–Sn–N": [105, 116], "N–Sn–N": [109]}, "centre's_charge_e": {"intrinsic": 1.44, "Bader": 2.12}, "dipole_moment_D": 1.75, "highest_filled_level_eV": -8.18, "orbital_gap_eV": 6.44, "zero_point_energy_kJ_per_mol": 140.3, "entropy_at_298_K_J_per_mol_K": 394, "strongest_harmonic_infrared_bands_[cm⁻¹,km/mol]": [[376, 75], [559, 287], [667, 58], [3549, 51], [3648, 52]], "atoms_Å": "Sn 0.000 0.000 0.000; Cl 0.432 1.423 -1.785; Cl -0.772 1.328 1.743; N 1.581 -0.963 0.754; H 2.183 -0.359 1.298; H 2.142 -1.421 0.048; N -1.296 -1.339 -0.721; H -1.753 -1.882 0.001; H -2.010 -0.918 -1.302"}}, {"species": "SnCl2(NH2)", "name": "amidodichlorotin", "formula": "H2Cl2NSn", "spin": "doublet", "⟨S²⟩_in_ωB97M-V": 0.758, "starts_relaxed": {"by the learned potential": 24, "by DFT, until clearly higher": 3}, "in_PBE0-D3(BJ)": {"bonds_to_the_centre": [{"ligand": "Cl", "count": 2, "distances_Å": {"Sn–Cl": 2.346}, "bond_order": 0.86, "relaxed_force_constant_N_per_m": 198, "ligand's_intrinsic_charge_e": -0.37}, {"ligand": "NH2", "count": 1, "distances_Å": {"Sn–N": 2.041}, "bond_order": 0.96, "relaxed_force_constant_N_per_m": 217, "ligand's_intrinsic_charge_e": -0.26}], "angles_degrees": {"Cl–Sn–Cl": [108], "Cl–Sn–N": [104]}, "centre's_charge_e": {"intrinsic": 1.0, "Bader": 1.53}, "centre's_intrinsic_spin_population": 0.51, "dipole_moment_D": 3.84, "highest_filled_level_eV": -7.01, "orbital_gap_eV": 2.71, "zero_point_energy_kJ_per_mol": 71.2, "entropy_at_298_K_J_per_mol_K": 360, "strongest_harmonic_infrared_bands_[cm⁻¹,km/mol]": [[345, 33], [356, 82], [520, 49], [634, 90], [3520, 45]], "atoms_Å": "Sn 0.000 0.000 0.000; Cl 1.243 -1.773 0.903; Cl 1.409 1.868 -0.165; N -1.289 0.500 1.501; H -1.919 -0.253 1.758; H -1.847 1.322 1.296"}}, {"species": "NH2", "name": "aminyl radical", "formula": "H2N", "smiles": "[NH2]", "spin": "doublet", "⟨S²⟩_in_ωB97M-V": 0.753}], "run_times": ["search over shapes, conformers and spins, with the learned potential OrbMol-v2, 3 runs (3 to 9 atoms): 13 to 52 s each on 4 vCPUs (AMD EPYC).", "PBE0-D3(BJ) relaxations and vibrations, in the DFT code, 3 runs (3 to 9 atoms): 11 to 292 s each on 4 vCPUs (AMD EPYC).", "single points in four functionals, with PBE0's charges and bond orders, in the DFT code, 3 runs (3 to 9 atoms): 13 to 96 s each on 4 vCPUs (AMD EPYC).", "PBE0 single points without and with spin–orbit coupling, in the DFT code, 3 runs (3 to 9 atoms): 6 to 30 s each on 4 vCPUs (AMD EPYC).", "CCSD(T) in a triple-zeta basis, and MP2 in a quadruple-zeta one, in the DFT code (9 atoms): 35 s on 16 vCPUs (AMD EPYC).", "CCSD(T) in a triple-zeta basis, and MP2 in a quadruple-zeta one, in the DFT code (6 atoms): 88 s on 8 vCPUs (AMD EPYC).", "CCSD(T) in a triple-zeta basis, and MP2 in a quadruple-zeta one, in the DFT code (3 atoms): 6 s on 4 vCPUs (AMD EPYC).", "PBE0-D3(BJ) single points of the two unrelaxed fragments, in the DFT code (6 atoms): 10 s on 4 vCPUs (AMD EPYC)."]}